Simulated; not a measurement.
{"formula": "Ba3AlSn3", "space_group": "C2/m", "property": "Mössbauer parameters", "of": {"nucleus": "119Sn"}, "method": {"name": "r²SCAN", "program": "dft", "known_error": "In our tests its isomer shifts missed 27 measured ones by 0.12 mm/s on average, and its splittings were typically a quarter off, and too large for tin(II)."}, "notes": ["The parameters are for atoms at rest. Velocities are for the γ ray of 23.87 keV. The splitting has the sign of eQVzz, for the excited level's tabulated quadrupole moment Q of −132 mb (Stone, IAEA, INDC(NDS)-0833, 2021). A site's number counts its element's sites in the structure's order.", "The isomer shift is against CaSnO₃ or SnO₂, from the density at the nucleus by a straight line that is fitted to the measured shifts of 27 sites. How well it ranks similar crystals hasn't been tested.", "Spin–orbit coupling is left out, which can move the gradients at and beside Sn. In our tests it moved some heavy elements' by next to nothing, and Bi's in Bi₂Se₃ by over half."], "structure": {"cell": {"a": 12.951, "b": 5.103, "c": 16.239, "beta": 110.1}, "sites": [["Ba", "4i", 0.0215, 0, 0.3901], ["Ba", "4i", 0.1021, 0, 0.9209], ["Ba", "4i", 0.2357, 0, 0.2313], ["Al", "4i", 0.2792, 0, 0.6062], ["Sn", "4i", 0.3275, 0, 0.4512], ["Sn", "4i", 0.3962, 0, 0.9224], ["Sn", "4i", 0.4668, 0, 0.7644]], "relaxed_in": "r²SCAN", "starting_structure": "a calculated one from the Alexandria database"}, "values": {"sites": {"Sn1": {"isomer_shift_mm_per_s": 2.07, "quadrupole_splitting_mm_per_s": -0.98, "Vzz_1e21_V_per_m2": 11.2, "asymmetry": 0.6, "Vzz_axis": "along b"}, "Sn2": {"isomer_shift_mm_per_s": 2.03, "quadrupole_splitting_mm_per_s": 1.76, "Vzz_1e21_V_per_m2": -20.0, "asymmetry": 0.63, "Vzz_axis": "along b"}, "Sn3": {"isomer_shift_mm_per_s": 1.99, "quadrupole_splitting_mm_per_s": 1.63, "Vzz_1e21_V_per_m2": -18.1, "asymmetry": 0.73, "Vzz_axis": "along b"}}, "mean_isomer_shift_mm_per_s": 2.03}, "ground_state": {"method": "r²SCAN", "program": "dft", "energy_above_hull_meV_per_atom": 29, "magnetic_order": "none"}, "notes_on_the_results": {"notes": ["By Löwdin's projections, Sn1's valence shell holds 1.35 s and 2.85 p electrons, of which the p orbital along the axis of Vzz holds 0.86 electrons, and the two across it 0.99 each on average; Sn2's valence shell holds 1.39 s and 2.92 p electrons, of which the p orbital along the axis of Vzz holds 1.15 electrons, and the two across it 0.88 each on average; Sn3's valence shell holds 1.37 s and 2.97 p electrons, of which the p orbital along the axis of Vzz holds 1.15 electrons, and the two across it 0.91 each on average. These counts move charge from anions to cations, so they compare only between sites with like neighbours, and to about 0.03 electron. In our tests such counts followed large changes of a gradient, but not always those of about 10%. In a few test crystals an s electron was worth about +3.6 mm/s of shift, and a p electron −0.4."]}, "run_times": {"this_property": ["r²SCAN single point with electric field gradients, 2 runs (14 atoms): 16 s (200 k-points) and 26 s (441 k-points) on 16 vCPUs (AMD EPYC).", "r²SCAN single point (14 atoms, 200 k-points): 27 s on 16 vCPUs (AMD EPYC).", "Together these used 18 vCPU-minutes."]}}